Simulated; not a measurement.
{"formula": "BaCa3Rh", "space_group": "Pmma", "property": "magnetic ground state among collinear orders", "method": {"name": "r²SCAN", "program": "dft", "known_error": "On metals with no moment on V to Ni or in an f shell in our tests, it told rightly whether a magnet has a net moment or is an antiferromagnet in 4 of 7, gave moments to 7 of 18 that have no magnetic order, and made weak magnets' moments several times too large. Its competing phases and elements may have used any of our builds. Put on one zero, their energies agreed within 0.13 meV per atom in nine of ten, but about one magnetic run in fifty ended in another state."}, "notes": ["The moments are spins alone, and a site's is that within a sphere whose radius is about 0.4 of its atom's shortest bond.", "The polarisation is averaged over about 0.1 eV.", "r²SCAN can give a metal moments that are too large, or that the real one lacks, and can choose the wrong order."], "caution": "Some of these results are doubtful; see the notes after them.", "values": {"magnetic_order": "ferromagnetic", "kind_of_order_is_decided_in_this_method": true, "net_moment_μB_per_formula_unit": 0.61, "magnetisation_T": 0.037, "site_moments_μB": {"Ba": 0.1, "Rh": 0.08}, "spin_polarisation_at_fermi_level_percent": 13, "list_of_orders": [{"order": "parallel spins", "energy_meV_per_magnetic_atom": 0}, {"order": "no moments", "energy_meV_per_magnetic_atom": 45}]}, "structure": {"cell": {"a": 6.469, "b": 8.379, "c": 7.082}, "sites": [["Ba", "2e", 0.25, 0, 0.3012], ["Ca", "2f", 0.25, 0.5, 0.3224], ["Ca", "4k", 0.25, 0.2725, 0.8294], ["Rh", "2b", 0, 0.5, 0]], "relaxed_in": "r²SCAN", "starting_structure": "a calculated one from the Alexandria database"}, "ground_state": {"method": "r²SCAN", "program": "dft", "energy_above_hull_meV_per_atom": 17}, "notes_on_the_results": {"notes": ["By their coarse meshes of k-points, the list's energies can be several meV off.", "This is the lowest state found from seven collinear starts. The list's distances and energies, per Rh, are from rougher runs with fewer k-points, on the structure relaxed from parallel spins. With the two compared states relaxed and with the full k-points, the best other state lies 45 meV per Rh higher. Most of the moment lies outside the spheres of the atoms that count as magnetic, so these energies aren't couplings between those atoms' spins."]}}